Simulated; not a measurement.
{"formula": "RbCmO2", "space_group": "R-3m", "property": "relaxed structure and formation energy", "method": {"name": "r²SCAN", "program": "dft", "known_error": "On compounds of Pa to Cm in our tests, with or without rVV10, it missed over 50 measured formation enthalpies by 0.07 to 0.08 eV per atom and 147 volumes by 2.2% on average."}, "notes": ["DFT took every step of the relaxation. No distortion of lower symmetry was looked for, except any that an order of spins or orbitals brings, so the crystal may be unstable against one.", "The values with spin–orbit coupling rest on a further run, with no atom moved and the spins started along c. All the others leave it out. With Pa to Cm we haven't tested the coupling's effect on the formation energy against measurement, and it can differ much between functionals and between programs.", "The hull is built from a list of measured and predicted phases of these elements, in the same method. Most of those were relaxed by a learned potential and then loosely by DFT, which in a few left the potential's cell as it was.", "In our tests the cohesive energies of Th to Cm missed by up to 1 eV per atom.", "The density takes Cm's mass number as 247.", "The formation energy is relative to bcc Rb, antiferromagnetic distorted double hcp Cm and O₂ molecules.", "Nearly all the compounds of Cm from which the hull is built are copies of like elements' compounds, so a missing competing phase is likelier than usual.", "Curium has no stable isotope, so this crystal is radioactive.", "A non-collinear magnetic order, of which none was calculated, may be lower.", "Its gap is called direct or indirect in the zone of the magnetic cell, which is twice as large as the crystal's primitive cell and folds its bands.", "The gap in r²SCAN is typically 20 to 30% too narrow, by our tests.", "With spin–orbit coupling a gap in r²SCAN is usually too narrow, so it needn't be nearer the real one than the gap without.", "r²SCAN can choose the wrong magnetic order, or give one to a crystal that really has none."], "structure": {"cell": {"a": 3.604, "c": 19.642}, "sites": [["Rb", "3a", 0, 0, 0], ["Cm", "3b", 0, 0, 0.5], ["O", "6c", 0, 0, 0.2272]], "relaxed_in": "r²SCAN", "before_relaxation": {"source": "a guess, made by putting other elements into another crystal's structure, with its cell estimated from like compounds, by learned potentials and a fit to DFT's volumes", "space_group": "R-3m", "cell": {"a": 3.627, "c": 19.547}, "sites": [["Rb", "3a", 0, 0, 0], ["Cm", "3b", 0, 0, 0.5], ["O", "6c", 0, 0, 0.227]]}}, "values": {"formation_energy_eV_per_atom": -2.72, "energy_above_hull_meV_per_atom": 0, "cohesive_energy_eV_per_atom": 5.27, "band_gap_eV": 2.63, "gap_is_direct": false, "least_direct_gap_eV": 2.67, "density_g_per_cm3": 8.22, "volume_Å3_per_atom": 18.41, "magnetic_order": "antiferromagnetic", "kind_of_order_is_decided_in_this_method": true, "net_moment_μB_per_formula_unit": 0.0, "formation_energy_with_spin_orbit_eV_per_atom": -2.706, "band_gap_with_spin_orbit_eV": 2.16, "dimensions_of_bonding": 3, "is_polar": false, "nearest_neighbours_Å": {"Cm–O": 2.4, "Rb–O": 2.95}, "neighbours": {"Rb": "6 O at 2.95 Å [RbO₆ octahedron, angles 75 to 105°]", "Cm": "6 O at 2.40 Å [CmO₆ octahedron, angles 82 to 98°]", "O": "3 Cm at 2.40 Å and 3 Rb at 2.95 Å"}, "shortest_distances_of_other_pairs_Å": {"Rb–Rb": 3.6, "Cm–Cm": 3.6, "Rb–Cm": 3.88}, "lowest_mixture_of_other_formulas": [{"formula": "Cm2O3", "space_group": "Ia-3", "share_of_atoms": 0.5, "formation_energy_eV_per_atom": -3.499, "structure_is_by_analogy": true}, {"formula": "Rb5CmO4", "space_group": "Pmmn", "share_of_atoms": 0.5, "formation_energy_eV_per_atom": -1.745, "structure_is_by_analogy": true}], "energy_above_that_mixture_meV_per_atom": -98}, "notes_on_the_results": {"notes": ["Through its 6 O, Cm shares edges with 6 Cm. That count leaves out Rb.", "Another structure of this formula, one built by analogy with a form of CsNdO₂, in space group P6_3/mmc, is level with the crystal, and has nearly the same volume.", "The relaxed crystal is itself among the listed phases, one built by analogy with a form of RbNdO₂."]}, "run_times": {"relaxation_and_ground_state": ["r²SCAN single point, 13 runs (spin-polarised): from 4 s (4 atoms, 98 k-points, light settings) to 29 s (4 atoms, 800 k-points) on 4 vCPUs, summing to 2.4 min.", "r²SCAN single point, 3 runs (spin-polarised): from 12 s (16 atoms, 200 k-points) to 23 s (8 atoms, 400 k-points) on 16 vCPUs, summing to 52 s.", "r²SCAN relaxation (4 atoms, 196 k-points, spin-polarised, 4 steps): 18 s on 4 vCPUs (Intel Xeon).", "r²SCAN relaxation (8 atoms, 400 k-points, spin-polarised, 4 steps): 30 s on 16 vCPUs (AMD EPYC).", "r²SCAN single point with band energies, 2 runs (8 atoms, 400 k-points, spin-polarised): 10 s (bands at 16 k-points) and 13 s (bands at 141 k-points) on 16 vCPUs (AMD EPYC).", "r²SCAN single point with band energies (8 atoms, 48 k-points, bands at 10 k-points, spin-polarised): 17 s on 4 vCPUs (AMD EPYC).", "r²SCAN+SOC single point with band energies (8 atoms, 48 k-points, bands at 10 k-points): 2.7 min on 4 vCPUs (Intel Xeon).", "r²SCAN+SOC single point with band energies (8 atoms, 48 k-points, with a search for the band edges over many further k-points): 2.3 min on 16 vCPUs (Intel Xeon).", "Together these used 87 vCPU-minutes."]}}